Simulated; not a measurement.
{"fragment": "CH3F", "formula": "CH3F", "face": "β-Mo₂N(001)", "about": "Part of a network of reactions for the thermal atomic layer deposition of Mo2N on itself. The slab was cut from the crystal at rev-vdW-DF2's lattice (a = 4.244, c = 7.987 Å), and is 10.3 Å thick, with its lowest 67% of atoms held and Mo and N outermost. In rev-vdW-DF2 it had the lowest surface energy of 12 endings with the film's own formula, of 8 low-index faces that aren't polar, each in its smallest cell. In rev-vdW-DF2's tests of this slab with Cl, CO and an adatom, a finer k-mesh than the energies' moved an energy of adsorption by up to 0.03 eV (1.3%), a wider cell (where the site was the same) by 0.01 eV (0.4%), and more held layers by 0.01 eV (0.6%), where the percentages are of those energies' mean size. In rev-vdW-DF2 3.5% of the bulk crystal's phonon modes are imaginary, down to 125i cm⁻¹, so it may distort, though this slab didn't. By that functional's static energies this ending would take up more N wherever the film is stable, so a lone fragment here binds to a face that would probably be partly covered. Vibrations are taken on a rigid slab, so by the reduced mass the stretch of a bond to one of its N, other than H's, can be a quarter or more too low. The film is taken to be this form of the crystal, though it may grow in another, or be amorphous.", "method": "Plane-wave PAW DFT. rev-vdW-DF2 made the structures and vibrations, from starts that learned potentials proposed, and r²SCAN+rVV10, optB88-vdW and RPBE are single points on those structures. optB88-vdW is close kin to rev-vdW-DF2, so their agreement shows little, and RPBE has no dispersion, so it binds large fragments too weakly. A star marks what is adsorbed. Each fragment is alone in its cell on a clean face, where a film that grows is crowded and rough. Energies are electronic, with no zero-point energy unless they say so. The slab is Mo72N36, with its lowest 72 atoms held, in a cell of 1.08 nm² by 27.5 Å, with a dipole correction. Its k-mesh is 2×2 shifted for structures and 3×3 shifted for energies, which are extrapolated from a Gaussian smearing of 0.2 eV. Each energy had a search for lower electronic states. rev-vdW-DF2's also tested for a magnet, and the other methods have spin only where it found one. Free molecules and solids were relaxed in rev-vdW-DF2 too, in cells and meshes of their own, and each method has one cutoff for them and the slab. Atoms count as bonded within 1.22 times the sum of their covalent radii plus 0.1 Å, and hollows of different stacking aren't told apart. Wavenumbers are with the slab held still, so by the reduced mass the stretch of a bond to one of its atoms is too low, by up to about half where that atom is much the lighter.", "search": "The learned potential PET-MAD relaxed 40 starts, which were made by docking it at random sites. It then tried 16 changes to the lowest. Another learned potential relaxed 96 more starts. DFT relaxed 5 of the proposed structures.", "known_errors": ["Against 9 binding energies of H, O and small molecules on Ru, Rh and Ir, derived from measurements, the mean absolute error was 0.33 eV (29% of the mean size) in rev-vdW-DF2, 0.49 (43%) in r²SCAN+rVV10, 0.33 (29%) in optB88-vdW and 0.29 (25%) in RPBE. In rev-vdW-DF2, all of them were too strong. RPBE's error is mostly that of NH₃ and two alkanes, which it binds too weakly or not at all. In rev-vdW-DF2, 7 differences between them of over 0.2 eV (0.61 on average) were 25% off, and 100% had the right sign. So rev-vdW-DF2 missed our pass mark (0.2 eV and 25%, with differences under 50% off and 85% right in sign). Trends between faces are barely tested. No measured case had a halogen, a precursor or a large ligand, or was on Mo or a compound.", "A random 75 early fragments were searched again, about three times as hard and from another seed. In rev-vdW-DF2 that found a state over 0.1 eV lower (3% of a mean formation energy) in 6 of them, by at most 0.8 eV. The larger ones among them had had about 50 to 65 starts on PET-MAD, where later ones have 112."], "adsorption_energy_eV": {"reaction": "CH3F(g) → CH3F*", "rev-vdW-DF2": -0.48, "r²SCAN+rVV10": -0.61, "optB88-vdW": -0.54, "RPBE": 0.03, "range": "0.64 eV, 154% of their mean size (0.13 eV without RPBE)", "signs": "too near zero to tell"}, "formation_energy_eV": {"reaction": "CH4(g) + HF(g) → CH3F* + H2(g)", "rev-vdW-DF2": 0.63, "r²SCAN+rVV10": 0.59, "optB88-vdW": 0.54, "RPBE": 1.24, "range": "0.70 eV, 93% of their mean size (0.09 eV without RPBE)", "signs": "agree"}, "desorption": {"about": "Whole, by detailed balance with an ideal gas, assuming that every collision sticks with no barrier, on 15 sites a nm². It may react sooner. The adsorbate's atoms vibrate harmonically on a rigid slab, with imaginary modes and those under 50 cm⁻¹ raised to that, which understates the entropy of what is loosely bound.", "°C": [200, 300, 400], "rev-vdW-DF2_zero_point_change_on_adsorbing_eV": 0.03, "free_energy_of_adsorption_at_10_Pa_eV": {"rev-vdW-DF2": [0.6, 0.81, 1.02], "r²SCAN+rVV10": [0.47, 0.68, 0.88], "optB88-vdW": [0.54, 0.75, 0.96]}, "log10_rate_constant_per_s": {"rev-vdW-DF2": [10.5, 11.2, 11.7], "r²SCAN+rVV10": [9.1, 10.1, 10.7], "optB88-vdW": [9.9, 10.7, 11.3], "range": [1.4, 1.1, 1.0]}, "unbound_at_this_structure_or_too_weakly_bound_for_a_rate_in": ["RPBE"]}, "in_rev-vdW-DF2": {"bonded": "F to 1 Mo", "bonds_to_the_slab_Å": {"F5–Mo(s)": [2.35]}, "own_bonds_Å": {"C1–H2": 1.1, "C1–H3": 1.09, "C1–H4": 1.1, "C1–F5": 1.43}, "bader_charge_e": -0.04, "bader_charges_e": {"C1": 0.47, "H2": 0.06, "H3": 0.05, "H4": 0.04, "F5": -0.66}, "work_function_eV": {"clean": 4.15, "with_it": 3.55}, "d_band_centre_of_the_bonded_atoms_when_clean_eV": -0.35, "largest_move_of_a_slab_atom_Å": 0.03, "wavenumbers_cm-1": "49 64 86 117 152 211 907 1137 1141 1406 1420 1429 2953 3048 3075", "structure_Å": "C1 0.00 0.00 2.93; H2 1.02 0.34 2.73; H3 -0.14 -0.34 3.96; H4 -0.74 0.76 2.64; F5 -0.23 -1.14 2.10; Mo(s) -0.22 -1.08 -0.25"}, "run_times": ["a search for a fragment's poses with the learned potential PET-MAD (113 atoms): 206 s on 16 vCPUs (Intel Xeon).", "relaxations with a learned potential, and not DFT (113 atoms): 16 s on one shared H100.", "rev-vdW-DF2 relaxation of a slab, 6 runs (108 to 113 atoms): 56 to 395 s each on 16 vCPUs (AMD EPYC, Intel Xeon).", "rev-vdW-DF2 single point on a slab, with a search for lower electronic states, 3 runs (108 to 113 atoms): 31 to 1,487 s each on 16 vCPUs (AMD EPYC, Intel Xeon).", "r²SCAN+rVV10 single point on a slab, with a search for lower electronic states, 2 runs (108 to 113 atoms): 227 to 460 s each on 16 vCPUs (AMD EPYC).", "optB88-vdW single point on a slab, with a search for lower electronic states, 2 runs (108 to 113 atoms): 95 to 128 s each on 16 vCPUs (AMD EPYC, Intel Xeon).", "RPBE single point on a slab, with a search for lower electronic states, 2 runs (108 to 113 atoms): 54 to 122 s each on 16 vCPUs (AMD EPYC, Intel Xeon).", "rev-vdW-DF2 force constants of an adsorbate by finite differences in the DFT code (113 atoms): 997 s on 16 vCPUs (Intel Xeon)."]}